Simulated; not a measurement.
{"material": "amorphous Y₀.₅Zr₀.₅O₁.₂₇N₀.₃₂ on GaN", "family": "amorphous insulators on GaN and silicon carbide", "design": {"channel": "GaN", "host": "Zr", "guest": "Y", "share": 0.5, "nitrogen": 0.2}, "what": "one periodic stack of amorphous Y₀.₅Zr₀.₅O₁.₂₇N₀.₃₂ and GaN(0001), with two interfaces", "formula": "Ga120Y21Zr21H18N135O60", "method": "Quenched from the melt with the learned potential PET-MAD, and partly relaxed in r²SCAN with the channel's inner planes held. The barriers use this stack's line-up, HSE06 edges for the channel, and dielectric-dependent PBE0 edges for the vibrating glass. The channel is two mirrored halves, whose backs are capped with hydrogen and face each other across a gap.", "check_against_measurements": {"summary": "Barriers for holes were compared with 18 photoemission values from three groups, mostly of simple oxides on GaN. A change of insulator within one group's values was 0.63 eV off, against 1.03 eV for predicting no change, but among the metal oxides alone it was hardly better than predicting no change. Barriers for electrons failed the same check (1.6 eV off, no better than no change), and oxynitrides, the interface's own dipole and the other properties are unchecked.", "properties": {"barrier for holes": {"bar": "missed, with an error in a change of 0.63 eV, where 0.5 was allowed and predicting no change gives 1.03", "least_change_taken_as_resolved": "0.65 eV"}}, "failed": {"barrier for electrons": "an error in a change of 1.63 eV, against a bar of 0.50 and 1.60 for predicting no change"}}, "known_limit": "Against 12 measured cases on GaN and SiC, ten of this method's conduction edges were within about 0.8 eV, as often high as low. MgO's was about 3 eV too low, and that of an oxide of Al and Ti 1.5 eV too high. So a change in the barrier for electrons between insulators was no better than predicting none.", "caveats": ["By our own rule, a cell is partly crystallised if its cations' strongest Bragg peak is over half a perfect crystal's. Glassy ones have 0.15 to 0.4 of it, and some lie between.", "The hybrid's gaps of these glasses can miss those of real films by about 2 eV either way. Silica's is 9.9 eV against a measured 8.9 (Afanas'ev and Stesmans, 2000), and MgO's barriers on GaN are 2.3 eV for holes and 0.1 for electrons, against a measured 1.2 and 2.8 (Supardan and colleagues, 2019)."], "against_photoemission": "This very pair wasn't compared. In the check's ZrO₂ on GaN, the insulator's conduction edge over the channel's valence edge is 0.32 eV below one group's measured value, and the barrier for holes is 0.75 eV above one group's measured value. Nitrogen moves the valence edge, and this design may miss by another amount.", "quench_ps": 13.8, "partly_crystallised": false, "strongest_bragg_peak_of_the_cations": 0.392, "barriers_ev": {"electrons": 0.864, "holes": 0.484}, "r2scan_gap_at_one_k_point_ev": 2.138, "largest_force_left_ev_angstrom": 0.094, "structure_from_learned_potential": {"lattice_angstrom": [[9.567, 5.524, 0.0], [-9.567, 5.524, 0.0], [0.0, 0.0, 45.931]], "sites_fractional": [["Ga", 0.0015, 0.5051, 0.6122], ["Ga", 0.166, 0.8321, 0.6114], ["Ga", 0.9986, 0.999, 0.613], ["Ga", 0.1618, 0.3385, 0.61], ["Ga", 0.3378, 0.6682, 0.6118], ["Ga", 0.3352, 0.1756, 0.6101], ["Ga", 0.5068, 0.505, 0.6089], ["Ga", 0.6659, 0.8386, 0.6108], ["Ga", 0.4999, 0.0027, 0.6119], ["Ga", 0.6688, 0.3345, 0.6087], ["Ga", 0.8325, 0.668, 0.6099], ["Ga", 0.8332, 0.166, 0.6091], ["N", 0.1698, 0.6685, 0.5974], ["N", 0.332, 0.0032, 0.5984], ["N", 0.1628, 0.169, 0.5977], ["N", 0.3355, 0.5, 0.597], ["N", 0.4997, 0.837, 0.5967], ["N", 0.5033, 0.3366, 0.5957], ["N", 0.6696, 0.6733, 0.5965], ["N", 0.8353, 0.9994, 0.5966], ["N", 0.6652, 0.1661, 0.5964], ["N", 0.8358, 0.5033, 0.5968], ["N", 0.0007, 0.8346, 0.5975], ["N", 0.9973, 0.3386, 0.5965], ["Ga", 0.1672, 0.6668, 0.5548], ["Ga", 0.3334, 0.0002, 0.555], ["Ga", 0.1654, 0.1665, 0.5547], ["Ga", 0.3335, 0.5002, 0.5543], ["Ga", 0.5, 0.8339, 0.5545], ["Ga", 0.5002, 0.3335, 0.5536], ["Ga", 0.6673, 0.668, 0.554], ["Ga", 0.8339, 0.9993, 0.5544], ["Ga", 0.6661, 0.1658, 0.554], ["Ga", 0.8345, 0.5007, 0.5542], ["Ga", 0.0004, 0.8342, 0.5547], ["Ga", 0.9996, 0.3345, 0.5541], ["N", 0.0, 0.5, 0.5404], ["N", 0.1667, 0.8333, 0.5404], ["N", 0.0, 0.0, 0.5404], ["N", 0.1667, 0.3333, 0.5404], ["N", 0.3333, 0.6667, 0.5404], ["N", 0.3333, 0.1667, 0.5404], ["N", 0.5, 0.5, 0.5404], ["N", 0.6667, 0.8333, 0.5404], ["N", 0.5, 0.0, 0.5404], ["N", 0.6667, 0.3333, 0.5404], ["N", 0.8333, 0.6667, 0.5404], ["N", 0.8333, 0.1667, 0.5404], ["Ga", 0.0, 0.5, 0.4978], ["Ga", 0.1667, 0.8333, 0.4978], ["Ga", 0.0, 0.0, 0.4978], ["Ga", 0.1667, 0.3333, 0.4978], ["Ga", 0.3333, 0.6667, 0.4978], ["Ga", 0.3333, 0.1667, 0.4978], ["Ga", 0.5, 0.5, 0.4978], ["Ga", 0.6667, 0.8333, 0.4978], ["Ga", 0.5, 0.0, 0.4978], ["Ga", 0.6667, 0.3333, 0.4978], ["Ga", 0.8333, 0.6667, 0.4978], ["Ga", 0.8333, 0.1667, 0.4978], ["N", 0.1667, 0.6667, 0.4838], ["N", 0.3333, 1.0, 0.4838], ["N", 0.1667, 0.1667, 0.4838], ["N", 0.3333, 0.5, 0.4838], ["N", 0.5, 0.8333, 0.4838], ["N", 0.5, 0.3333, 0.4838], ["N", 0.6667, 0.6667, 0.4838], ["N", 0.8333, 1.0, 0.4838], ["N", 0.6667, 0.1667, 0.4838], ["N", 0.8333, 0.5, 0.4838], ["N", 0.0, 0.8333, 0.4838], ["N", 1.0, 0.3333, 0.4838], ["Ga", 0.1667, 0.6667, 0.4412], ["Ga", 0.3333, 1.0, 0.4412], ["Ga", 0.1667, 0.1667, 0.4412], ["Ga", 0.3333, 0.5, 0.4412], ["Ga", 0.5, 0.8333, 0.4412], ["Ga", 0.5, 0.3333, 0.4412], ["Ga", 0.6667, 0.6667, 0.4412], ["Ga", 0.8333, 1.0, 0.4412], ["Ga", 0.6667, 0.1667, 0.4412], ["Ga", 0.8333, 0.5, 0.4412], ["Ga", 0.0, 0.8333, 0.4412], ["Ga", 1.0, 0.3333, 0.4412], ["N", 0.0, 0.5, 0.4273], ["N", 0.1667, 0.8333, 0.4273], ["N", 0.0, 0.0, 0.4273], ["N", 0.1667, 0.3333, 0.4273], ["N", 0.3333, 0.6667, 0.4273], ["N", 0.3333, 0.1667, 0.4273], ["N", 0.5, 0.5, 0.4273], ["N", 0.6667, 0.8333, 0.4273], ["N", 0.5, 0.0, 0.4273], ["N", 0.6667, 0.3333, 0.4273], ["N", 0.8333, 0.6667, 0.4273], ["N", 0.8333, 0.1667, 0.4273], ["Ga", 0.0, 0.5, 0.3847], ["Ga", 0.1667, 0.8333, 0.3847], ["Ga", 0.0, 0.0, 0.3847], ["Ga", 0.1667, 0.3333, 0.3847], ["Ga", 0.3333, 0.6667, 0.3847], ["Ga", 0.3333, 0.1667, 0.3847], ["Ga", 0.5, 0.5, 0.3847], ["Ga", 0.6667, 0.8333, 0.3847], ["Ga", 0.5, 0.0, 0.3847], ["Ga", 0.6667, 0.3333, 0.3847], ["Ga", 0.8333, 0.6667, 0.3847], ["Ga", 0.8333, 0.1667, 0.3847], ["N", 0.1667, 0.6667, 0.3707], ["N", 0.3333, 1.0, 0.3707], ["N", 0.1667, 0.1667, 0.3707], ["N", 0.3333, 0.5, 0.3707], ["N", 0.5, 0.8333, 0.3707], ["N", 0.5, 0.3333, 0.3707], ["N", 0.6667, 0.6667, 0.3707], ["N", 0.8333, 1.0, 0.3707], ["N", 0.6667, 0.1667, 0.3707], ["N", 0.8333, 0.5, 0.3707], ["N", 0.0, 0.8333, 0.3707], ["N", 1.0, 0.3333, 0.3707], ["H", 0.3333, 1.0, 0.3485], ["H", 0.1667, 0.1667, 0.3485], ["H", 0.3333, 0.5, 0.3485], ["H", 0.5, 0.8333, 0.3485], ["H", 0.6667, 0.6667, 0.3485], ["H", 0.6667, 0.1667, 0.3485], ["H", 0.8333, 0.5, 0.3485], ["H", 0.0, 0.8333, 0.3485], ["H", 1.0, 0.3333, 0.3485], ["Ga", 0.9905, 0.5035, 0.0], ["Ga", 0.1708, 0.834, 0.9993], ["Ga", 0.997, 0.9988, 0.0063], ["Ga", 0.1414, 0.3199, 0.9967], ["Ga", 0.3223, 0.6574, 0.9968], ["Ga", 0.328, 0.1694, 0.9998], ["Ga", 0.4981, 0.4953, 0.9998], ["Ga", 0.6558, 0.8285, 0.9993], ["Ga", 0.5032, 0.0032, 0.0058], ["Ga", 0.6622, 0.3258, 0.9994], ["Ga", 0.8287, 0.6728, 0.9985], ["Ga", 0.8532, 0.1742, 0.9972], ["N", 0.1623, 0.6658, 0.0136], ["N", 0.3343, 0.0041, 0.0135], ["N", 0.1612, 0.1672, 0.0147], ["N", 0.323, 0.4887, 0.0111], ["N", 0.4888, 0.8275, 0.0136], ["N", 0.4965, 0.3296, 0.0144], ["N", 0.6607, 0.6666, 0.0141], ["N", 0.8275, 0.996, 0.0131], ["N", 0.6772, 0.1635, 0.014], ["N", 0.8233, 0.5022, 0.0131], ["N", 0.0033, 0.8342, 0.0139], ["N", 0.9966, 0.3432, 0.0155], ["Ga", 0.1664, 0.6658, 0.056], ["Ga", 0.3323, 0.0006, 0.0569], ["Ga", 0.1677, 0.1689, 0.0572], ["Ga", 0.3314, 0.498, 0.0549], ["Ga", 0.4979, 0.8307, 0.0567], ["Ga", 0.5001, 0.3334, 0.0564], ["Ga", 0.666, 0.6662, 0.0563], ["Ga", 0.8309, 0.0, 0.0568], ["Ga", 0.67, 0.168, 0.0568], ["Ga", 0.8322, 0.5003, 0.0559], ["Ga", 0.0003, 0.8318, 0.057], ["Ga", 0.0001, 0.3349, 0.0569], ["N", 0.0, 0.5, 0.0705], ["N", 0.1667, 0.8333, 0.0705], ["N", 0.0, 0.0, 0.0705], ["N", 0.1667, 0.3333, 0.0705], ["N", 0.3333, 0.6667, 0.0705], ["N", 0.3333, 0.1667, 0.0705], ["N", 0.5, 0.5, 0.0705], ["N", 0.6667, 0.8333, 0.0705], ["N", 0.5, 0.0, 0.0705], ["N", 0.6667, 0.3333, 0.0705], ["N", 0.8333, 0.6667, 0.0705], ["N", 0.8333, 0.1667, 0.0705], ["Ga", 0.0, 0.5, 0.1131], ["Ga", 0.1667, 0.8333, 0.1131], ["Ga", 0.0, 0.0, 0.1131], ["Ga", 0.1667, 0.3333, 0.1131], ["Ga", 0.3333, 0.6667, 0.1131], ["Ga", 0.3333, 0.1667, 0.1131], ["Ga", 0.5, 0.5, 0.1131], ["Ga", 0.6667, 0.8333, 0.1131], ["Ga", 0.5, 0.0, 0.1131], ["Ga", 0.6667, 0.3333, 0.1131], ["Ga", 0.8333, 0.6667, 0.1131], ["Ga", 0.8333, 0.1667, 0.1131], ["N", 0.1667, 0.6667, 0.127], ["N", 0.3333, 1.0, 0.127], ["N", 0.1667, 0.1667, 0.127], ["N", 0.3333, 0.5, 0.127], ["N", 0.5, 0.8333, 0.127], ["N", 0.5, 0.3333, 0.127], ["N", 0.6667, 0.6667, 0.127], ["N", 0.8333, 1.0, 0.127], ["N", 0.6667, 0.1667, 0.127], ["N", 0.8333, 0.5, 0.127], ["N", 0.0, 0.8333, 0.127], ["N", 1.0, 0.3333, 0.127], ["Ga", 0.1667, 0.6667, 0.1696], ["Ga", 0.3333, 1.0, 0.1696], ["Ga", 0.1667, 0.1667, 0.1696], ["Ga", 0.3333, 0.5, 0.1696], ["Ga", 0.5, 0.8333, 0.1696], ["Ga", 0.5, 0.3333, 0.1696], ["Ga", 0.6667, 0.6667, 0.1696], ["Ga", 0.8333, 1.0, 0.1696], ["Ga", 0.6667, 0.1667, 0.1696], ["Ga", 0.8333, 0.5, 0.1696], ["Ga", 0.0, 0.8333, 0.1696], ["Ga", 1.0, 0.3333, 0.1696], ["N", 0.0, 0.5, 0.1836], ["N", 0.1667, 0.8333, 0.1836], ["N", 0.0, 0.0, 0.1836], ["N", 0.1667, 0.3333, 0.1836], ["N", 0.3333, 0.6667, 0.1836], ["N", 0.3333, 0.1667, 0.1836], ["N", 0.5, 0.5, 0.1836], ["N", 0.6667, 0.8333, 0.1836], ["N", 0.5, 0.0, 0.1836], ["N", 0.6667, 0.3333, 0.1836], ["N", 0.8333, 0.6667, 0.1836], ["N", 0.8333, 0.1667, 0.1836], ["Ga", 0.0, 0.5, 0.2262], ["Ga", 0.1667, 0.8333, 0.2262], ["Ga", 0.0, 0.0, 0.2262], ["Ga", 0.1667, 0.3333, 0.2262], ["Ga", 0.3333, 0.6667, 0.2262], ["Ga", 0.3333, 0.1667, 0.2262], ["Ga", 0.5, 0.5, 0.2262], ["Ga", 0.6667, 0.8333, 0.2262], ["Ga", 0.5, 0.0, 0.2262], ["Ga", 0.6667, 0.3333, 0.2262], ["Ga", 0.8333, 0.6667, 0.2262], ["Ga", 0.8333, 0.1667, 0.2262], ["N", 0.1667, 0.6667, 0.2401], ["N", 0.3333, 1.0, 0.2401], ["N", 0.1667, 0.1667, 0.2401], ["N", 0.3333, 0.5, 0.2401], ["N", 0.5, 0.8333, 0.2401], ["N", 0.5, 0.3333, 0.2401], ["N", 0.6667, 0.6667, 0.2401], ["N", 0.8333, 1.0, 0.2401], ["N", 0.6667, 0.1667, 0.2401], ["N", 0.8333, 0.5, 0.2401], ["N", 0.0, 0.8333, 0.2401], ["N", 1.0, 0.3333, 0.2401], ["H", 0.3333, 1.0, 0.2623], ["H", 0.1667, 0.1667, 0.2623], ["H", 0.3333, 0.5, 0.2623], ["H", 0.5, 0.8333, 0.2623], ["H", 0.6667, 0.6667, 0.2623], ["H", 0.6667, 0.1667, 0.2623], ["H", 0.8333, 0.5, 0.2623], ["H", 0.0, 0.8333, 0.2623], ["H", 1.0, 0.3333, 0.2623], ["Y", 0.1924, 0.992, 0.9283], ["Zr", 0.3644, 0.7563, 0.8629], ["O", 0.1941, 0.8353, 0.9593], ["Zr", 0.9861, 0.6801, 0.6782], ["N", 0.322, 0.7501, 0.7064], ["N", 0.6991, 0.4306, 0.9111], ["O", 0.7881, 0.6115, 0.7043], ["N", 0.1164, 0.2737, 0.8737], ["Zr", 0.1895, 0.5664, 0.6798], ["Zr", 0.5081, 0.1281, 0.7395], ["O", 0.5068, 0.0065, 0.6527], ["O", 0.5868, 0.0266, 0.7101], ["O", 0.7134, 0.5867, 0.7822], ["O", 0.8578, 0.9137, 0.7643], ["O", 0.0598, 0.4304, 0.912], ["O", 0.8221, 0.655, 0.6514], ["Y", 0.0165, 0.0412, 0.8639], ["O", 0.8955, 0.4453, 0.77], ["O", 0.4294, 0.512, 0.762], ["N", 0.6569, 0.1192, 0.7691], ["Y", 0.8102, 0.9597, 0.932], ["O", 0.7222, 0.3705, 0.8195], ["O", 0.9629, 0.2299, 0.771], ["Zr", 0.5077, 0.3111, 0.9382], ["Zr", 0.0601, 0.7499, 0.8705], ["O", 0.7059, 0.094, 0.8267], ["O", 0.4358, 0.084, 0.8203], ["O", 0.7008, 0.7364, 0.9113], ["O", 0.1879, 0.1841, 0.7028], ["N", 0.2996, 0.6342, 0.956], ["Zr", 0.8569, 0.7811, 0.7922], ["O", 0.5267, 0.8129, 0.7692], ["Zr", 0.7035, 0.079, 0.8733], ["O", 0.338, 0.2068, 0.6498], ["Zr", 0.3913, 0.6523, 0.7354], ["Y", 0.9975, 0.176, 0.6777], ["O", 0.7383, 0.0964, 0.9182], ["N", 0.1672, 0.9657, 0.8692], ["O", 0.0393, 0.59, 0.711], ["N", 0.0434, 0.7911, 0.7806], ["O", 0.5887, 0.7729, 0.7095], ["Y", 0.1968, 0.8005, 0.7386], ["O", 0.9757, 0.5513, 0.8495], ["O", 0.8794, 0.9958, 0.709], ["N", 0.9925, 0.2156, 0.9633], ["O", 0.3148, 0.377, 0.8144], ["Zr", 0.6968, 0.7362, 0.8635], ["N", 0.8279, 0.6567, 0.8725], ["Y", 0.0718, 0.6049, 0.8022], ["O", 0.0046, 0.3438, 0.8206], ["Zr", 0.0333, 0.4045, 0.8653], ["O", 0.4858, 0.8121, 0.8271], ["O", 0.148, 0.3615, 0.6507], ["O", 0.4928, 0.9716, 0.8751], ["O", 0.2999, 0.1745, 0.9603], ["Zr", 0.8074, 0.2611, 0.7978], ["O", 0.3176, 0.0355, 0.7199], ["O", 0.8431, 0.8461, 0.8323], ["Y", 0.361, 0.4381, 0.8644], ["Zr", 0.1456, 0.6465, 0.9365], ["Y", 0.4024, 0.6166, 0.8019], ["O", 0.9682, 0.5142, 0.9592], ["O", 0.0505, 0.851, 0.7065], ["Zr", 0.1159, 0.2483, 0.8003], ["O", 0.0407, 0.0642, 0.9161], ["O", 0.3619, 0.9577, 0.7704], ["N", 0.3518, 0.6649, 0.6526], ["N", 0.5096, 0.3005, 0.7598], ["N", 0.226, 0.6131, 0.7685], ["O", 0.4877, 0.4162, 0.7045], ["O", 0.6571, 0.8425, 0.6513], ["O", 0.0889, 0.0761, 0.8177], ["O", 0.8475, 0.7365, 0.9609], ["Y", 0.3345, 0.3867, 0.6714], ["O", 0.5582, 0.5927, 0.8342], ["Y", 0.224, 0.0253, 0.6766], ["Zr", 0.52, 0.974, 0.799], ["O", 0.9967, 0.9888, 0.654], ["Y", 0.0346, 0.4066, 0.7391], ["Y", 0.0478, 0.0117, 0.7365], ["O", 0.7887, 0.9537, 0.8778], ["Zr", 0.3606, 0.3336, 0.7399], ["N", 0.6302, 0.2657, 0.961], ["Y", 0.5422, 0.3984, 0.8064], ["Y", 0.708, 0.193, 0.678], ["Zr", 0.1277, 0.286, 0.9207], ["Y", 0.4034, 0.1109, 0.8667], ["O", 0.1471, 0.8253, 0.6525], ["O", 0.4715, 0.6724, 0.8834], ["O", 0.2101, 0.787, 0.8335], ["Zr", 0.8106, 0.6405, 0.9215], ["O", 0.9056, 0.27, 0.7048], ["O", 0.3992, 0.1394, 0.9122], ["N", 0.8161, 0.2954, 0.8755], ["O", 0.2064, 0.7071, 0.8924], ["O", 0.6538, 0.3127, 0.7093], ["Zr", 0.648, 0.4589, 0.6766], ["Y", 0.7094, 0.9693, 0.7412], ["Y", 0.7853, 0.8135, 0.6813], ["O", 0.837, 0.1567, 0.6484], ["O", 0.1917, 0.1911, 0.7646], ["Y", 0.8161, 0.3173, 0.9305], ["O", 0.6813, 0.3394, 0.6492], ["N", 0.2485, 0.4669, 0.7115], ["Zr", 0.7452, 0.4358, 0.8643], ["O", 0.5344, 0.5076, 0.6493], ["O", 0.2511, 0.5562, 0.8448], ["O", 0.3346, 0.4033, 0.9143], ["O", 0.5294, 0.4943, 0.9596], ["O", 0.0236, 0.7473, 0.915], ["Y", 0.2154, 0.9659, 0.8076], ["Zr", 0.4906, 0.8404, 0.6768], ["Y", 0.74, 0.4761, 0.7449], ["O", 0.6331, 0.8322, 0.96], ["O", 0.014, 0.5365, 0.6531], ["O", 0.5149, 0.3448, 0.8576], ["Y", 0.4815, 0.6354, 0.9336]]}, "structure_after_r2scan": {"lattice_angstrom": [[9.567, 5.524, 0.0], [-9.567, 5.524, 0.0], [0.0, 0.0, 45.931]], "sites_fractional": [["Ga", 0.0019, 0.504, 0.6125], ["Ga", 0.1659, 0.8308, 0.6116], ["Ga", 0.9983, 0.997, 0.6129], ["Ga", 0.1628, 0.3374, 0.6101], ["Ga", 0.3375, 0.6671, 0.6122], ["Ga", 0.3351, 0.1734, 0.6101], ["Ga", 0.507, 0.5035, 0.6095], ["Ga", 0.6662, 0.8376, 0.611], ["Ga", 0.5, 0.0013, 0.6124], ["Ga", 0.6689, 0.3329, 0.609], ["Ga", 0.8332, 0.6667, 0.6103], ["Ga", 0.8338, 0.1653, 0.6091], ["N", 0.1697, 0.6673, 0.5975], ["N", 0.3324, 0.0016, 0.5984], ["N", 0.163, 0.1677, 0.5977], ["N", 0.3364, 0.4994, 0.5971], ["N", 0.4999, 0.836, 0.5969], ["N", 0.5037, 0.3355, 0.5959], ["N", 0.6699, 0.672, 0.5968], ["N", 0.8353, 0.9985, 0.5965], ["N", 0.6653, 0.1647, 0.5966], ["N", 0.836, 0.5021, 0.5969], ["N", 0.0008, 0.8329, 0.5974], ["N", 0.9982, 0.338, 0.5966], ["Ga", 0.1672, 0.6667, 0.555], ["Ga", 0.3334, 0.9998, 0.5551], ["Ga", 0.1653, 0.1664, 0.5549], ["Ga", 0.3337, 0.5002, 0.5545], ["Ga", 0.4999, 0.8338, 0.5547], ["Ga", 0.5004, 0.3335, 0.5538], ["Ga", 0.6675, 0.668, 0.5543], ["Ga", 0.8339, 0.9992, 0.5544], ["Ga", 0.6659, 0.1656, 0.5543], ["Ga", 0.8345, 0.5006, 0.5544], ["Ga", 0.0003, 0.8338, 0.5548], ["Ga", 0.9998, 0.3346, 0.5543], ["N", 0.0, 0.5, 0.5404], ["N", 0.1667, 0.8333, 0.5404], ["N", 0.0, 0.0, 0.5404], ["N", 0.1667, 0.3333, 0.5404], ["N", 0.3333, 0.6667, 0.5404], ["N", 0.3333, 0.1667, 0.5404], ["N", 0.5, 0.5, 0.5404], ["N", 0.6667, 0.8333, 0.5404], ["N", 0.5, 0.0, 0.5404], ["N", 0.6667, 0.3333, 0.5404], ["N", 0.8333, 0.6667, 0.5404], ["N", 0.8333, 0.1667, 0.5404], ["Ga", 0.0, 0.5, 0.4978], ["Ga", 0.1667, 0.8333, 0.4978], ["Ga", 0.0, 0.0, 0.4978], ["Ga", 0.1667, 0.3333, 0.4978], ["Ga", 0.3333, 0.6667, 0.4978], ["Ga", 0.3333, 0.1667, 0.4978], ["Ga", 0.5, 0.5, 0.4978], ["Ga", 0.6667, 0.8333, 0.4978], ["Ga", 0.5, 0.0, 0.4978], ["Ga", 0.6667, 0.3333, 0.4978], ["Ga", 0.8333, 0.6667, 0.4978], ["Ga", 0.8333, 0.1667, 0.4978], ["N", 0.1667, 0.6667, 0.4838], ["N", 0.3333, 1.0, 0.4838], ["N", 0.1667, 0.1667, 0.4838], ["N", 0.3333, 0.5, 0.4838], ["N", 0.5, 0.8333, 0.4838], ["N", 0.5, 0.3333, 0.4838], ["N", 0.6667, 0.6667, 0.4838], ["N", 0.8333, 1.0, 0.4838], ["N", 0.6667, 0.1667, 0.4838], ["N", 0.8333, 0.5, 0.4838], ["N", 0.0, 0.8333, 0.4838], ["N", 1.0, 0.3333, 0.4838], ["Ga", 0.1667, 0.6667, 0.4412], ["Ga", 0.3333, 1.0, 0.4412], ["Ga", 0.1667, 0.1667, 0.4412], ["Ga", 0.3333, 0.5, 0.4412], ["Ga", 0.5, 0.8333, 0.4412], ["Ga", 0.5, 0.3333, 0.4412], ["Ga", 0.6667, 0.6667, 0.4412], ["Ga", 0.8333, 1.0, 0.4412], ["Ga", 0.6667, 0.1667, 0.4412], ["Ga", 0.8333, 0.5, 0.4412], ["Ga", 0.0, 0.8333, 0.4412], ["Ga", 1.0, 0.3333, 0.4412], ["N", 0.0, 0.5, 0.4273], ["N", 0.1667, 0.8333, 0.4273], ["N", 0.0, 0.0, 0.4273], ["N", 0.1667, 0.3333, 0.4273], ["N", 0.3333, 0.6667, 0.4273], ["N", 0.3333, 0.1667, 0.4273], ["N", 0.5, 0.5, 0.4273], ["N", 0.6667, 0.8333, 0.4273], ["N", 0.5, 0.0, 0.4273], ["N", 0.6667, 0.3333, 0.4273], ["N", 0.8333, 0.6667, 0.4273], ["N", 0.8333, 0.1667, 0.4273], ["Ga", 0.0, 0.5, 0.3847], ["Ga", 0.1667, 0.8333, 0.3847], ["Ga", 0.0, 0.0, 0.3847], ["Ga", 0.1667, 0.3333, 0.3847], ["Ga", 0.3333, 0.6667, 0.3847], ["Ga", 0.3333, 0.1667, 0.3847], ["Ga", 0.5, 0.5, 0.3847], ["Ga", 0.6667, 0.8333, 0.3847], ["Ga", 0.5, 0.0, 0.3847], ["Ga", 0.6667, 0.3333, 0.3847], ["Ga", 0.8333, 0.6667, 0.3847], ["Ga", 0.8333, 0.1667, 0.3847], ["N", 0.1667, 0.6667, 0.3707], ["N", 0.3333, 1.0, 0.3707], ["N", 0.1667, 0.1667, 0.3707], ["N", 0.3333, 0.5, 0.3707], ["N", 0.5, 0.8333, 0.3707], ["N", 0.5, 0.3333, 0.3707], ["N", 0.6667, 0.6667, 0.3707], ["N", 0.8333, 1.0, 0.3707], ["N", 0.6667, 0.1667, 0.3707], ["N", 0.8333, 0.5, 0.3707], ["N", 0.0, 0.8333, 0.3707], ["N", 1.0, 0.3333, 0.3707], ["H", 0.3333, 1.0, 0.3485], ["H", 0.1667, 0.1667, 0.3485], ["H", 0.3333, 0.5, 0.3485], ["H", 0.5, 0.8333, 0.3485], ["H", 0.6667, 0.6667, 0.3485], ["H", 0.6667, 0.1667, 0.3485], ["H", 0.8333, 0.5, 0.3485], ["H", 0.0, 0.8333, 0.3485], ["H", 1.0, 0.3333, 0.3485], ["Ga", 0.9925, 0.5011, 0.0003], ["Ga", 0.1715, 0.833, 0.9993], ["Ga", 0.0005, 0.0147, 0.9997], ["Ga", 0.149, 0.3166, 0.9988], ["Ga", 0.3262, 0.6567, 0.997], ["Ga", 0.3298, 0.1675, 0.0001], ["Ga", 0.5032, 0.4942, 0.0001], ["Ga", 0.6582, 0.8275, 0.9998], ["Ga", 0.5059, 0.0043, 0.0048], ["Ga", 0.666, 0.325, 0.9992], ["Ga", 0.8354, 0.6783, 0.9983], ["Ga", 0.8515, 0.1649, 0.9993], ["N", 0.164, 0.6641, 0.0136], ["N", 0.3367, 0.0025, 0.0134], ["N", 0.1678, 0.1669, 0.0159], ["N", 0.3285, 0.4893, 0.0117], ["N", 0.4912, 0.8283, 0.0133], ["N", 0.5, 0.3279, 0.0144], ["N", 0.6643, 0.6655, 0.014], ["N", 0.8261, 0.9907, 0.0148], ["N", 0.679, 0.1635, 0.0145], ["N", 0.8272, 0.5038, 0.0128], ["N", 0.0076, 0.8442, 0.0123], ["N", 0.9992, 0.3402, 0.0149], ["Ga", 0.1666, 0.666, 0.056], ["Ga", 0.3326, 0.0004, 0.0567], ["Ga", 0.1669, 0.167, 0.0573], ["Ga", 0.3322, 0.4977, 0.0551], ["Ga", 0.4985, 0.8312, 0.0564], ["Ga", 0.5, 0.3328, 0.0564], ["Ga", 0.6668, 0.6664, 0.0563], ["Ga", 0.8323, 0.9987, 0.0568], ["Ga", 0.6698, 0.1675, 0.0569], ["Ga", 0.8322, 0.5009, 0.0557], ["Ga", 0.0011, 0.8352, 0.0555], ["Ga", 0.0003, 0.3347, 0.0569], ["N", 0.0, 0.5, 0.0705], ["N", 0.1667, 0.8333, 0.0705], ["N", 0.0, 0.0, 0.0705], ["N", 0.1667, 0.3333, 0.0705], ["N", 0.3333, 0.6667, 0.0705], ["N", 0.3333, 0.1667, 0.0705], ["N", 0.5, 0.5, 0.0705], ["N", 0.6667, 0.8333, 0.0705], ["N", 0.5, 0.0, 0.0705], ["N", 0.6667, 0.3333, 0.0705], ["N", 0.8333, 0.6667, 0.0705], ["N", 0.8333, 0.1667, 0.0705], ["Ga", 0.0, 0.5, 0.1131], ["Ga", 0.1667, 0.8333, 0.1131], ["Ga", 0.0, 0.0, 0.1131], ["Ga", 0.1667, 0.3333, 0.1131], ["Ga", 0.3333, 0.6667, 0.1131], ["Ga", 0.3333, 0.1667, 0.1131], ["Ga", 0.5, 0.5, 0.1131], ["Ga", 0.6667, 0.8333, 0.1131], ["Ga", 0.5, 0.0, 0.1131], ["Ga", 0.6667, 0.3333, 0.1131], ["Ga", 0.8333, 0.6667, 0.1131], ["Ga", 0.8333, 0.1667, 0.1131], ["N", 0.1667, 0.6667, 0.127], ["N", 0.3333, 1.0, 0.127], ["N", 0.1667, 0.1667, 0.127], ["N", 0.3333, 0.5, 0.127], ["N", 0.5, 0.8333, 0.127], ["N", 0.5, 0.3333, 0.127], ["N", 0.6667, 0.6667, 0.127], ["N", 0.8333, 1.0, 0.127], ["N", 0.6667, 0.1667, 0.127], ["N", 0.8333, 0.5, 0.127], ["N", 0.0, 0.8333, 0.127], ["N", 1.0, 0.3333, 0.127], ["Ga", 0.1667, 0.6667, 0.1696], ["Ga", 0.3333, 1.0, 0.1696], ["Ga", 0.1667, 0.1667, 0.1696], ["Ga", 0.3333, 0.5, 0.1696], ["Ga", 0.5, 0.8333, 0.1696], ["Ga", 0.5, 0.3333, 0.1696], ["Ga", 0.6667, 0.6667, 0.1696], ["Ga", 0.8333, 1.0, 0.1696], ["Ga", 0.6667, 0.1667, 0.1696], ["Ga", 0.8333, 0.5, 0.1696], ["Ga", 0.0, 0.8333, 0.1696], ["Ga", 1.0, 0.3333, 0.1696], ["N", 0.0, 0.5, 0.1836], ["N", 0.1667, 0.8333, 0.1836], ["N", 0.0, 0.0, 0.1836], ["N", 0.1667, 0.3333, 0.1836], ["N", 0.3333, 0.6667, 0.1836], ["N", 0.3333, 0.1667, 0.1836], ["N", 0.5, 0.5, 0.1836], ["N", 0.6667, 0.8333, 0.1836], ["N", 0.5, 0.0, 0.1836], ["N", 0.6667, 0.3333, 0.1836], ["N", 0.8333, 0.6667, 0.1836], ["N", 0.8333, 0.1667, 0.1836], ["Ga", 0.0, 0.5, 0.2262], ["Ga", 0.1667, 0.8333, 0.2262], ["Ga", 0.0, 0.0, 0.2262], ["Ga", 0.1667, 0.3333, 0.2262], ["Ga", 0.3333, 0.6667, 0.2262], ["Ga", 0.3333, 0.1667, 0.2262], ["Ga", 0.5, 0.5, 0.2262], ["Ga", 0.6667, 0.8333, 0.2262], ["Ga", 0.5, 0.0, 0.2262], ["Ga", 0.6667, 0.3333, 0.2262], ["Ga", 0.8333, 0.6667, 0.2262], ["Ga", 0.8333, 0.1667, 0.2262], ["N", 0.1667, 0.6667, 0.2401], ["N", 0.3333, 1.0, 0.2401], ["N", 0.1667, 0.1667, 0.2401], ["N", 0.3333, 0.5, 0.2401], ["N", 0.5, 0.8333, 0.2401], ["N", 0.5, 0.3333, 0.2401], ["N", 0.6667, 0.6667, 0.2401], ["N", 0.8333, 1.0, 0.2401], ["N", 0.6667, 0.1667, 0.2401], ["N", 0.8333, 0.5, 0.2401], ["N", 0.0, 0.8333, 0.2401], ["N", 1.0, 0.3333, 0.2401], ["H", 0.3333, 1.0, 0.2623], ["H", 0.1667, 0.1667, 0.2623], ["H", 0.3333, 0.5, 0.2623], ["H", 0.5, 0.8333, 0.2623], ["H", 0.6667, 0.6667, 0.2623], ["H", 0.6667, 0.1667, 0.2623], ["H", 0.8333, 0.5, 0.2623], ["H", 0.0, 0.8333, 0.2623], ["H", 1.0, 0.3333, 0.2623], ["Y", 0.2006, 0.9816, 0.9288], ["Zr", 0.3725, 0.7465, 0.8632], ["O", 0.2016, 0.8257, 0.9596], ["Zr", 0.9878, 0.6768, 0.6789], ["N", 0.323, 0.7444, 0.707], ["N", 0.7047, 0.4234, 0.9116], ["O", 0.7917, 0.6081, 0.7044], ["N", 0.1309, 0.2661, 0.8743], ["Zr", 0.19, 0.5618, 0.6804], ["Zr", 0.5129, 0.1186, 0.741], ["O", 0.505, 0.0034, 0.6532], ["O", 0.5901, 0.0218, 0.7108], ["O", 0.7241, 0.5788, 0.7824], ["O", 0.8645, 0.9033, 0.7639], ["O", 0.0642, 0.4055, 0.9146], ["O", 0.8244, 0.6529, 0.6516], ["Y", 0.0264, 0.0307, 0.8639], ["O", 0.9035, 0.4346, 0.7708], ["O", 0.4398, 0.5079, 0.7615], ["N", 0.6643, 0.1089, 0.7699], ["Y", 0.8218, 0.9511, 0.9333], ["O", 0.7332, 0.3622, 0.8202], ["O", 0.9688, 0.2214, 0.7721], ["Zr", 0.5114, 0.305, 0.9384], ["Zr", 0.0686, 0.7375, 0.871], ["O", 0.7132, 0.0835, 0.8276], ["O", 0.4433, 0.073, 0.8212], ["O", 0.7089, 0.7286, 0.9112], ["O", 0.1884, 0.1767, 0.7017], ["N", 0.3071, 0.6258, 0.9564], ["Zr", 0.8663, 0.7731, 0.7923], ["O", 0.5327, 0.8044, 0.77], ["Zr", 0.7141, 0.0699, 0.874], ["O", 0.3376, 0.2, 0.6497], ["Zr", 0.3919, 0.644, 0.7356], ["Y", 0.9979, 0.1687, 0.6771], ["O", 0.7511, 0.089, 0.9189], ["N", 0.1784, 0.9545, 0.8692], ["O", 0.0393, 0.584, 0.7117], ["N", 0.0513, 0.7784, 0.7819], ["O", 0.5912, 0.7684, 0.7092], ["Y", 0.1989, 0.7947, 0.7395], ["O", 0.984, 0.5397, 0.8501], ["O", 0.8814, 0.9909, 0.7089], ["N", 0.9947, 0.1662, 0.9686], ["O", 0.3267, 0.3694, 0.8144], ["Zr", 0.7066, 0.7295, 0.8636], ["N", 0.8392, 0.6501, 0.873], ["Y", 0.0778, 0.5928, 0.8027], ["O", 0.012, 0.3291, 0.8227], ["Zr", 0.0472, 0.3993, 0.8667], ["O", 0.4965, 0.8018, 0.828], ["O", 0.1499, 0.3574, 0.6506], ["O", 0.5026, 0.9618, 0.8764], ["O", 0.3012, 0.1695, 0.9602], ["Zr", 0.8173, 0.2497, 0.7984], ["O", 0.3213, 0.0355, 0.7218], ["O", 0.8554, 0.8384, 0.8326], ["Y", 0.3754, 0.4314, 0.8642], ["Zr", 0.1512, 0.6338, 0.9372], ["Y", 0.413, 0.6085, 0.8018], ["O", 0.9725, 0.5, 0.9593], ["O", 0.0575, 0.8481, 0.7069], ["Zr", 0.1265, 0.2419, 0.801], ["O", 0.0513, 0.0538, 0.9159], ["O", 0.3699, 0.9488, 0.771], ["N", 0.3513, 0.6636, 0.6527], ["N", 0.5211, 0.2955, 0.7602], ["N", 0.2316, 0.6026, 0.7688], ["O", 0.4889, 0.4061, 0.7043], ["O", 0.6577, 0.841, 0.6513], ["O", 0.1029, 0.0697, 0.8179], ["O", 0.8565, 0.7377, 0.9601], ["Y", 0.334, 0.3786, 0.6721], ["O", 0.57, 0.5846, 0.8344], ["Y", 0.2335, 0.0214, 0.6775], ["Zr", 0.5282, 0.9633, 0.7997], ["O", 0.9926, 0.9824, 0.6535], ["Y", 0.0406, 0.3969, 0.7396], ["Y", 0.0535, 0.0112, 0.7359], ["O", 0.8007, 0.9471, 0.8778], ["Zr", 0.3718, 0.3283, 0.7407], ["N", 0.6319, 0.255, 0.9613], ["Y", 0.5546, 0.3902, 0.8068], ["Y", 0.7114, 0.1897, 0.6787], ["Zr", 0.1449, 0.2733, 0.92], ["Y", 0.4161, 0.1032, 0.8674], ["O", 0.1477, 0.8231, 0.6525], ["O", 0.4803, 0.6628, 0.8835], ["O", 0.2193, 0.7738, 0.8345], ["Zr", 0.8192, 0.634, 0.9214], ["O", 0.9111, 0.2664, 0.7047], ["O", 0.406, 0.1323, 0.9128], ["N", 0.8255, 0.2886, 0.8766], ["O", 0.2068, 0.6789, 0.8925], ["O", 0.6624, 0.3126, 0.7093], ["Zr", 0.6504, 0.4543, 0.6769], ["Y", 0.7123, 0.9577, 0.7416], ["Y", 0.7844, 0.8082, 0.6811], ["O", 0.8384, 0.1556, 0.6482], ["O", 0.1969, 0.1911, 0.7638], ["Y", 0.8166, 0.307, 0.9302], ["O", 0.681, 0.3337, 0.6493], ["N", 0.251, 0.4616, 0.7115], ["Zr", 0.7557, 0.4272, 0.8643], ["O", 0.5342, 0.502, 0.6496], ["O", 0.2611, 0.5454, 0.8452], ["O", 0.3508, 0.3942, 0.9141], ["O", 0.5345, 0.488, 0.9601], ["O", 0.034, 0.7369, 0.9154], ["Y", 0.2235, 0.9541, 0.8092], ["Zr", 0.4914, 0.8368, 0.6772], ["Y", 0.7538, 0.4722, 0.7448], ["O", 0.6392, 0.8254, 0.9601], ["O", 0.0143, 0.5335, 0.6533], ["O", 0.5251, 0.335, 0.8576], ["Y", 0.4909, 0.6304, 0.9338]]}, "definitions": "The barrier for holes is the channel's valence edge less the insulator's, and that for electrons is the insulator's conduction edge less the channel's. By our own rule, the glass's valence edge passes over one filled level for every 20 anions, which in oxides usually puts it 0.2 to 0.7 eV under the highest, and with nitrogen can put it further. Its conduction edge passes over up to as many empty levels that are spread over fewer than ten atoms.", "run_times": ["r²SCAN and HSE06 on the channel's crystal (4 atoms): 11 s on 16 vCPUs (Intel Xeon).", "melt, quench and vibrations of the glass with PET-MAD, 6 runs (99 atoms): 1,512 to 1,624 s each on 4 vCPUs (AMD EPYC).", "r²SCAN relaxation of the glass in the DFT code, 6 runs (99 atoms): 198 to 818 s each on 16 vCPUs (AMD EPYC, Intel Xeon).", "levels of the glass in the DFT code, once with HSE06 and twice with dielectric-dependent PBE0, 6 runs (99 atoms): 198 to 499 s each on 16 vCPUs (AMD EPYC, Intel Xeon).", "melt and quench of the insulator on the channel with PET-MAD, 10 runs (285 atoms): 1,061 to 1,895 s each on 16 vCPUs (AMD EPYC).", "r²SCAN relaxation of the stack in the DFT code, 10 runs (375 atoms): 337 to 793 s each on 16 vCPUs (AMD EPYC, Intel Xeon)."]}